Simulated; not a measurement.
{"formula": "LaAc2P3", "space_group": "Immm", "property": "refractive index and optical absorption", "method": {"name": "r²SCAN+rVV10 by independent particles, moved to HSE06's gap, without excitons, local fields, phonons or spin–orbit coupling", "program": "dft", "known_error": "In our tests on 54 crystals with direct gaps over 1.2 eV, it missed the refractive index measured below the gap by 3% on average, while Abbe numbers were about a quarter too high, and absorption near the edge was often only half the measured."}, "notes": ["r²SCAN+rVV10 misplaces the f levels of La, so the transitions from or to them are unreliable.", "Coordinates of k are in the reciprocal axes of the conventional cell."], "caution": "Some of these results are doubtful; see the notes after them.", "structure": {"cell": {"a": 4.39, "b": 6.217, "c": 13.176}, "sites": [["La", "2a", 0, 0, 0], ["Ac", "4i", 0, 0, 0.3332], ["P", "2d", 0.5, 0, 0.5], ["P", "4j", 0.5, 0, 0.1611]], "relaxed_in": "r²SCAN+rVV10", "starting_structure": "a calculated one from the Alexandria database"}, "values": {"refractive_index_at_long_wavelengths": 3.75, "electronic_permittivity": 14.1, "refractive_index_at_589_nm": 3.05, "refractive_index_at_589_nm_by_polarisation": {"along a": 3.06, "along b": 3.04, "along c": 3.04}, "birefringence_at_long_wavelengths": 0.012, "birefringence_at_589_nm": 0.014, "abbe_number": null, "onset_of_direct_absorption_at_1_per_μm_eV": 0.62, "onset_above_band_gap_eV": 0.22, "onset_of_direct_absorption_at_10_per_μm_eV": 0.88, "direct_absorption_at_589_nm_per_μm": 23, "efficiency_of_an_ideal_solar_cell_0.5_μm_thick_by_direct_absorption_percent": 9.1}, "ground_state": {"method": "r²SCAN+rVV10", "program": "dft", "energy_above_hull_meV_per_atom": 10, "magnetic_order": "none"}, "notes_on_the_results": {"notes": ["Every transition is moved up by 0.25 eV, which makes the least direct gap 0.62 eV, as in HSE06. The band gap in HSE06 is 0.41 eV, and without phonons nothing is absorbed between the two.", "The transition across r²SCAN+rVV10's least direct gap, at the zone-boundary point k = (0.5, 0, 0.5), is allowed: its Kane energy 2|p|²/m is 2.11 eV, as a mean over polarisations (1.6 along a, 3.2 along b and 1.5 along c). That is summed over the 2 transitions within about 0.03 eV of the lowest.", "The polarisations' onsets lie close together: their spread, from where one reaches 1 per μm to where all do, is 0.01 eV.", "Up to 8 eV, the mean ε₂, smoothed by 0.1 eV, has peaks of 8.5 at 0.9 eV, 9.6 at 4.9 eV and 9.6 at 6.4 eV.", "Light of 589 nm lies above the direct gap, so the index there is the real part of a complex one, which we haven't tested and which can change fast with the wavelength. The mean index doesn't rise from 656 nm to 486, where it is 3.10 and 2.88, so it has no Abbe number.", "Sunlight (AM1.5G) offers 66.9 mA/cm² above the band gap of 0.41 eV, of which a film 500 nm thick on a mirror, with no reflection at its front, absorbs 61.4 by direct transitions. With only the radiative loss of a perfect absorber with that gap, a film's efficiency would be 9.1%.", "Spin–orbit coupling, which is left out, narrows the least direct gap by 0.21 eV, and may move the onsets by as much. A solar cell's efficiency could be far from this one.", "The onsets share the error of HSE06's gap. In our tests on 27 semiconductors to which it gave under 1 eV, HSE06 missed the measured gap by 0.2 eV on average.", "The remaining notes are on the crystal's structure and ground state.", "In r²SCAN+rVV10, a gap as narrow as this crystal's is often half the real one, or less."]}, "run_times": {"this_property": ["HSE06 single point (6 atoms, 72 k-points): 23 s on 16 vCPUs (Intel Xeon).", "HSE06 single point with band energies (6 atoms, 72 k-points, bands at 5 k-points): 1.7 min on 16 vCPUs (Intel Xeon).", "r²SCAN+rVV10 single point with independent-particle optics, 2 runs (6 atoms, 200 k-points): 51 s (1 k-point for the optics, 45 empty bands) and 24 min (69 empty bands, k·p interpolation between the k-points) on 4 vCPUs (Intel Xeon).", "Together these used 2.2 vCPU-hours."]}}